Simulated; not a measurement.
{"formula": "YAg3Se3", "space_group": "P-31m", "property": "spin–orbit splittings at the band edges", "method": {"name": "r²SCAN with spin–orbit coupling", "program": "dft", "known_error": "In our tests on 11 semiconductors with no atom heavier than tellurium, r²SCAN's split-off energies were typically 5% under the measured ones (in Carrier and Wei, arXiv:cond-mat/0403409), while its gaps are usually too narrow, and its spin splittings have had only one test against measurement (Sakano et al., arXiv:1205.3005)."}, "notes": ["The bands, and so the gap, were made self-consistent with spin–orbit coupling, with no atom moved.", "The crystal has an inversion, which with time reversal keeps every level twofold, so no band's spins are split.", "The remaining notes are on the crystal's structure and ground state.", "r²SCAN puts Cu's and Ag's filled d levels too high, so such a compound's gap is typically 0.6 to 1.1 eV too narrow, and can close."], "values": {"r²SCAN_gap_without_the_coupling_eV": 1.07, "r²SCAN_gap_with_the_coupling_eV": 0.96, "valence_top_at": "Γ", "conduction_bottom_at": "Γ", "valence_spin_splitting_meV": 0, "valence_spin_splitting_coefficient_α_eV_Å": 0, "conduction_spin_splitting_meV": 0, "conduction_spin_splitting_coefficient_α_eV_Å": 0}, "structure": {"cell": {"a": 7.414, "c": 6.968}, "sites": [["Ag", "6k", 0.337, 0, 0.3844], ["Y", "2c", "1/3", "2/3", 0], ["Se", "6k", 0.3361, 0, 0.7824]], "relaxed_in": "r²SCAN", "starting_structure": "a calculated one, made by putting other elements into a structure from the Materials Project or the Crystallography Open Database and relaxing it with the learned potential PET-OMat"}, "ground_state": {"method": "r²SCAN", "program": "dft", "energy_above_hull_meV_per_atom": 29, "magnetic_order": "none"}, "notes_on_the_results": {"notes": ["Without the coupling, neither edge is a threefold level that lies clear of the other bands, so no split-off energy is given."]}, "run_times": {"this_property": ["r²SCAN+SOC single point with band energies (14 atoms, 36 k-points, with a search for the band edges over many further k-points): 15 s on 16 vCPUs (AMD EPYC)."]}}